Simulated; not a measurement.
{"formula": "AlSb", "space_group": "F-43m", "property": "a dopant's or impurity's charge states, levels and formation energy", "of": {"defect": "interstitial K"}, "series": ["Guests between the atoms in AlSb (F-43m)", "K between the atoms in different crystals"], "results": {"r²SCAN+rVV10": {"method": {"name": "r²SCAN+rVV10 supercell at one k-point, searched from several starting structures in PBEsol, corrected for its size, and set against HSE06's band edges, with the energies of the states that are stable or nearly so from a larger supercell of 128 atoms at four k-points", "program": "VASP 6.6.1 for the supercells and the alignment of the band edges, and our DFT code for the host's permittivities, gap in HSE06 and competing phases, with our own scripts for the search, the relaxations and the size correction", "known_error": "As it's run here, against 10 measured levels of interstitials (all in Si or Ge), this method was 0.08 eV off on average, or 7% of the gap (18% at worst), where guessing mid-gap is 27% off. Any that it didn't find in the gap (2) count as at its edge. That passed our mark. The tests of the method as it's run here weren't blind: the calculation, and our rules for which values count, were refined after results on those cases had been seen, though nothing was fitted to them. Formation energies were checked only for 8 interstitial 3d metals in Si, and were 0.43 eV (16%) from measured ones on average, and mostly too low.", "formation_energies": "They are VASP's, all lowered by 0.01 eV, which is our DFT code's difference from it on single points at a charge of +1, each with its own elements. That is because VASP's PAW files here are lighter."}, "values": {"host_band_gap_in_HSE06_eV": 1.76, "stable_charges": [1, 0], "transition_levels": [{"charges": "+1/0", "rests_on": "a hydrogen-like model with r²SCAN's band mass", "above_valence_band_eV": 1.72, "below_conduction_band_eV": 0.03, "kind": "shallow donor"}], "formation_energy_with_fermi_level_at_valence_band_top_eV": {"+1": 1.45, "0": 3.18}, "formation_energy_with_fermi_level_in_mid_gap_eV": 2.33, "growth_for_these_energies": {"favours_the_defect": "most", "chemical_potentials_from_elements_at_0_K_eV": {"K": -0.99}, "in_equilibrium_with": ["elemental Al", "solid K₂Al₂Sb₃ from the Materials Project"]}}, "bader_charges": {"method": "Bader's partition of r²SCAN+rVV10's density in our DFT code, on VASP's structures and spins, in units of e. They are usually much smaller than formal charges.", "by_the_cell's_charge": {"+1": {"guest": 0.6, "nearest_neighbours": [{"element": "Al", "count": 4, "mean_charge": 1.72, "in_the_perfect_crystal": 1.84}, {"element": "Sb", "count": 6, "mean_charge": -1.78, "in_the_perfect_crystal": -1.84}]}}}, "second_code": {"method": "Our DFT code repeated the stable states in r²SCAN+rVV10 as single points on VASP's structures and spins, with its own PAW files and its own energies of the elements. It then searched each for a lower electronic state, with the spin free and the atoms held. The structures, the band edges, any change in a larger supercell and any hydrogen-like estimate are taken from the first calculation, so those aren't checked.", "formation_energy_from_the_elements_in_mid_gap": {"VASP_eV": 1.35, "dft_eV": 1.34, "difference_as_percent": -1.1}, "search_by_charge": {"+1": "It found no state more than 0.05 eV lower."}}}, "HSE06": {"method": {"name": "HSE06 supercell at one k-point, with the atoms relaxed from where r²SCAN+rVV10 left them after a search in PBEsol, and corrected for its size, with r²SCAN+rVV10's changes of energy in a larger supercell of 128 atoms at four k-points", "program": "Our DFT code, after the semilocal runs in VASP 6.6.1, with our own scripts for the search, the relaxations and the size correction", "known_error": "As it's run here, against 9 measured levels of interstitials (all in Si or Ge), this method was 0.13 eV off on average, or 12% of the gap (28% at worst), where guessing mid-gap is 26% off. Any that it didn't find in the gap (2) count as at its edge. That missed our pass mark, since it lacked over a fifth of the levels. It gave no value for 1 more. The tests of the method as it's run here weren't blind: the calculation, and our rules for which values count, were refined after results on those cases had been seen, though nothing was fitted to them."}, "values": {"host_band_gap_eV": 1.76, "stable_charges": [1, 0], "transition_levels": [{"charges": "+1/0", "rests_on": "a hydrogen-like model with r²SCAN's band mass", "above_valence_band_eV": 1.72, "below_conduction_band_eV": 0.03, "kind": "shallow donor"}]}}, "DD-RSH-CAM": {"method": {"name": "DD-RSH-CAM supercell at one k-point, with the atoms relaxed from where r²SCAN+rVV10 left them after a search in PBEsol, and corrected for its size, with r²SCAN+rVV10's changes of energy in a larger supercell of 128 atoms at four k-points", "program": "Our DFT code, after the semilocal runs in VASP 6.6.1, with our own scripts for the search, the relaxations and the size correction", "known_error": "As it's run here, against 9 measured levels of interstitials (all in Si or Ge), this method was 0.23 eV off on average, or 20% of the gap (54% at worst), and mostly too high, where guessing mid-gap is 26% off. Any that it didn't find in the gap (2) count as at its edge. That missed our pass mark, since it lacked over a fifth of the levels. It gave no value for 1 more. The tests of the method as it's run here weren't blind: the calculation, and our rules for which values count, were refined after results on those cases had been seen, though nothing was fitted to them."}, "values": {"host_band_gap_eV": 1.79, "stable_charges": [1, 0], "transition_levels": [{"charges": "+1/0", "rests_on": "a hydrogen-like model with r²SCAN's band mass", "above_valence_band_eV": 1.76, "below_conduction_band_eV": 0.03, "kind": "shallow donor"}]}}}, "agreement": "The functionals r²SCAN+rVV10, HSE06 and DD-RSH-CAM agree that this defect can turn positive (a donor level), and that it is stable at a charge of +1 and 0. A level counts here however deep it is, and needn't dope the crystal. The one level that can be compared is (+1/0): r²SCAN+rVV10, HSE06 and DD-RSH-CAM make it shallow by the same hydrogen-like model, and differ by under 1% of the gap. These results aren't independent: the hybrids start from r²SCAN+rVV10's structures and spins, or from each other's, and try no other charge, and r²SCAN+rVV10 takes HSE06's band edges.", "formation_energy_from_the_elements_in_mid_gap": {"about": "The guest comes from its element at 0 K, and any atom that it replaces returns to its own, so no compound limits their chemical potentials. The Fermi level is in the middle of HSE06's gap, and each method has its own lowest charge there. The elements have r²SCAN's structures and magnetic orders in each method, but for weak moments and moves worth under 0.05 eV, and any change that r²SCAN found in a larger supercell is added in each. Unless it's noted otherwise, the r²SCAN and rev-vdW-DF2 values are VASP's, shifted by our DFT code's difference from it on single points in r²SCAN. The HSE06 value comes from the same code and supercells as its levels, with no dispersion forces. The rev-vdW-DF2 value comes from single points in VASP on r²SCAN's structures and spins, at each charge within 0.5 eV of the lowest in r²SCAN. HSE06's and rev-vdW-DF2's formation energies haven't been checked against measurements.", "r²SCAN+rVV10": {"program": "VASP, shifted towards our DFT code", "charge": 1, "energy_eV": 1.34}, "HSE06": {"program": "our DFT code", "charge": 1, "energy_eV": 1.68, "by_charge_with_fermi_level_at_valence_band_top_eV": {"+1": 0.8}}, "rev-vdW-DF2": {"program": "VASP, shifted towards our DFT code", "charge": 1, "energy_eV": 1.37}, "agreement": {"on_the_sign": "they agree", "spread_eV": 0.34, "spread_as_percent_of_the_mean_size": 23}}, "explaining_quantities": {"about": "These are for the first supercell, and the charges that came out stable, except those whose energy is only an estimate. Each functional relaxes from the last one's structure, and stops once it's predicted to gain under 8 meV more (16 in r²SCAN, after its first step), so distances may be a few hundredths of an Å off its own minimum, or still the last one's. One k-point can split bonds that should be equal, by as much as 6% for a soft centre in a narrow gap, and so a splitting of that size doesn't show a real distortion. A guest's move off its site may be false too. Orbitals are Kohn–Sham ones at the supercell's one k-point, which misses the band edges, and count from that functional's own valence-band top with no correction for the cell's charge, so they aren't transition levels. The nearest atoms needn't all be bonded.", "host_band_edges_on_r²SCAN+rVV10's_structure_with_the_mean_potentials_aligned": {"r²SCAN+rVV10": {"valence_band_top_eV": 0.0, "conduction_band_bottom_eV": 1.42}, "HSE06": {"valence_band_top_eV": -0.26, "conduction_band_bottom_eV": 1.49}}, "host_static_permittivity_in_r²SCAN_principal_values": [11.5, 11.5, 11.5], "r²SCAN+rVV10": {"moments_and_shares": "within VASP's atomic spheres", "by_charge": {"+1": {"no_atom_moved_in_this_functional": true, "nearest_atoms_Å": {"Al": [2.86, 2.87, 2.87, 2.88], "Sb": [3.13, 3.14, 3.14, 3.14, 3.14, 3.15]}, "largest_move_of_a_host_atom_Å": 0.22, "the_cell's_moment_μB": 0, "highest_filled_orbital": {"eV": -0.13, "percent_on_the_guest": 0}, "lowest_empty_orbital": {"eV": 1.68, "percent_on_the_guest": 6}}}}, "HSE06": {"moments_and_shares": "Hirshfeld's and Voronoi's, in our DFT code", "by_charge": {"+1": {"nearest_atoms_Å": {"Al": [2.86, 2.86, 2.86, 2.87], "Sb": [3.15, 3.15, 3.15, 3.15, 3.15, 3.16]}, "largest_move_of_a_host_atom_Å": 0.21, "the_cell's_moment_μB": 0, "highest_filled_orbital": {"eV": -0.19, "percent_on_the_guest": 0}, "lowest_empty_orbital": {"eV": 2.02, "percent_on_the_guest": 2}}}}, "DD-RSH-CAM": {"moments_and_shares": "Hirshfeld's and Voronoi's, in our DFT code", "by_charge": {"+1": {"nearest_atoms_Å": {"Al": [2.86, 2.86, 2.86, 2.87], "Sb": [3.15, 3.15, 3.15, 3.15, 3.15, 3.16]}, "largest_move_of_a_host_atom_Å": 0.21, "the_cell's_moment_μB": 0, "highest_filled_orbital": {"eV": -0.18, "percent_on_the_guest": 0}, "lowest_empty_orbital": {"eV": 2.05, "percent_on_the_guest": 2}}}}}, "structure": {"host": {"relaxed_in": "r²SCAN+rVV10", "relaxed_by": "our DFT code", "cell": {"a": 6.158}, "sites": [["Al", "4a", 0, 0, 0], ["Sb", "4c", 0.25, 0.25, 0.25]], "starting_structure": "a measured one from the Crystallography Open Database"}, "defect_in_r²SCAN+rVV10": {"supercell_vectors_Å": [[9.237, 0.0, -9.237], [0.0, 9.237, -9.237], [9.237, 9.237, 0.0]], "the_16_nearest_atoms_from_the_guest_by_charge_Å": {"+1": [["Al", -1.65, -1.66, 1.65], ["Al", 1.65, -1.66, -1.66], ["Al", -1.65, 1.66, -1.66], ["Al", 1.67, 1.65, 1.66], ["Sb", 0.01, 3.13, 0.0], ["Sb", -3.14, -0.01, -0.01], ["Sb", 0.01, -0.01, 3.14], ["Sb", 3.14, -0.02, 0.0], ["Sb", -0.01, -0.01, -3.14], ["Sb", 0.0, -3.15, 0.0], ["Al", -1.55, 4.61, 1.55], ["Al", 1.56, 4.62, -1.56], ["Al", -1.55, 1.53, 4.63], ["Al", -4.63, 1.53, 1.55], ["Al", 1.55, 1.53, -4.64], ["Al", 4.64, 1.53, -1.55]]}}}, "notes": {"on all the methods": ["Charges from +1 to −1 were calculated, in a supercell of 54 atoms whose images lie 13.1 Å apart. There, at one mean-value k-point, away from Γ, VASP relaxed 58 defect structures with PBEsol, and then, with r²SCAN+rVV10, the best at each charge that the defect held. A relaxation stops, often at its first step in the second functional, once it is predicted to gain under 4 meV more in the first or 8 meV in the second (16 after its first step), and that gain is counted. One that runs out of steps may have up to 50 meV left. The size correction (after Kumagai and Oba) uses a static permittivity of 11.5. Of the structures in PBEsol, 48 began from random places, at charges of +1 and 0, and twelve of these came to no usable end. An earlier best structure at each such charge was also relaxed further in PBEsol, towards a tolerance of 0.2 meV. Where PBEsol left other forms near the best there, the lowest few were relaxed in r²SCAN+rVV10 too. That stage found no clearly lower state that is counted.", "Only its likeliest places and some random ones were calculated, so a lower one may have been missed.", "A guest that takes a host atom's site, and leaves that atom between the others, can count as this defect too, but the search often misses such forms. The values aren't compared with those of the two as separate defects, which may cost less.", "Only the nearest neighbours are listed, so longer bonds may be left out.", "Every value leaves out spin–orbit coupling, which in r²SCAN+rVV10 narrows the host's gap by 0.21 eV (14%).", "The host was relaxed with its symmetry kept. On a coarser k-mesh that both codes took, VASP's gap with the supercell's PAW files differs from our DFT code's in HSE06 by +0.052 eV (+3.0%), and in DD-RSH-CAM by +0.204 eV (+11.4%). The conduction-band bottom is set by our DFT code's gap, so depths below it from VASP's cells would change by as much against VASP's own.", "DD-RSH-CAM's share of exact exchange comes from the electronic permittivity in r²SCAN, and wasn't made self-consistent. Fitted to the screening in the random-phase approximation on r²SCAN's bands, its inverse range is 1.14 Å⁻¹.", "The search can still miss a lower structure. In 91 settled defects of a random sample, twelve further random starting structures at each charge that they held lowered the least energy at some Fermi level by over 0.1 eV in 11, in r²SCAN's first supercell. The median of those falls was 0.4 eV (17% of the gap), and the largest 1.9 eV. Counting unstable charges too, 27 of 424 states fell by over 0.1 eV. This record's search had one more round than was tested there, and how often that still misses a structure wasn't measured.", "To scale any error here, 0.1 eV is 5.7% of this crystal's gap in HSE06. The tests and other runs of ours that the methods' notes cite mostly used earlier builds of the programs."], "on r²SCAN+rVV10": ["Aligned by the mean electrostatic potential, HSE06's valence-band top lies 0.26 eV below r²SCAN+rVV10's, and its conduction-band bottom 0.07 eV above r²SCAN+rVV10's, whose gap is 1.42 eV with the supercell's settings. Unless it is said below, a deep level stays put while those edges move, so its depth changes by that edge's shift.", "With r²SCAN+rVV10, VASP also relaxed the states that are stable or nearly so in a larger supercell, of 128 atoms whose images lie 17.4 Å apart, and corrected them likewise. That changed their energies by −0.06 eV at +1 and −0.11 eV at 0. In that cell they and the perfect crystal were last relaxed with four k-points in place of one, which by itself changed their energies by up to 0.01 eV, except that a state with a trapped or a widely spread carrier kept one, and takes that change from a state without it. The results include those changes, while the structures are the first cell's. Any other charge takes the change of the nearest one that was repeated. Counting from the valence-band top, the first cell alone gave (+1/0) shallow, about 0.034 eV from the conduction-band bottom by a hydrogen-like model.", "The level (+1/0) is shallow: no deeper state of its electron was found by a search that began in PBEsol, and a hydrogen-like model with a calculated band mass of 0.33 free-electron masses binds it by roughly 0.034 eV.", "At a charge of +1, it has 4 Al at 2.87 Å and 6 Sb at 3.14 Å.", "From its element at 0 K, whatever else that would form, it costs 0.99 eV less.", "The chemical potentials rest on energies at 0 K in r²SCAN+rVV10, by our DFT code, of the elements, the host and any competing phases, each relaxed within its symmetry and searched for lower magnetic states in small cells. Those phases were picked from lists of known and predicted crystals by earlier calculations and learned potentials' estimates, so one may have been missed. Unmeasured cells that seem to be only the host with a little of the guest weren't counted."], "on HSE06": ["Our DFT code then relaxed the perfect cell and two of the defect's structures in HSE06, on the same lattice but without dispersion forces. The perfect cell's atoms hardly moved. The valence-band top is the perfect cell's highest level, moved by HSE06's step from its k-point to the true top, and the gap of 1.8 eV is HSE06's by our DFT code.", "At each structure's end our DFT code searched for a lower electronic state, with the net spin free. The atoms were held in that search, so it can miss a state that is lower only once they have moved. For the states that count it found none more than 0.03 eV lower.", "With r²SCAN+rVV10, VASP also relaxed the states that are stable or nearly so in a larger supercell, of 128 atoms whose images lie 17.4 Å apart, and corrected them likewise. That changed their energies by −0.06 eV at +1 and −0.11 eV at 0. In that cell they and the perfect crystal were last relaxed with four k-points in place of one, which by itself changed their energies by up to 0.01 eV, except that a state with a trapped or a widely spread carrier kept one, and takes that change from a state without it. HSE06 wasn't run in that cell, and its energies at those charges are given the same changes. Any other charge takes the change of the nearest one that was repeated.", "As the Fermi level rises through the gap, the defect's charge goes from +1 to 0. (+1/0) is shallow: no deeper state of its electron was found, and a hydrogen-like model with a calculated band mass of 0.33 free-electron masses binds it by roughly 0.034 eV. No negative state was found to be stable in the gap.", "Counting from the valence-band top, the study from r²SCAN+rVV10's energies, in the same gap, has (+1/0) shallow, about 0.034 eV from the conduction-band bottom by a hydrogen-like model.", "At a charge of +1, it has 4 Al at 2.86 Å and 6 Sb at 3.15 Å.", "In HSE06 some of the charge is in a band at a charge of 0, so that state is left out.", "The defect's own relaxation in HSE06 gained 0.00 eV at +1.", "These further numbers aren't settled. A state at a charge of 0 isn't counted, since some of the charge is in a band. If it is counted, then by HSE06's own states, at +1 and 0, (+1/0) lies 0.01 eV below the conduction-band bottom. The energy of so spread an electron depends on the cell. At its one k-point, the perfect crystal's lowest empty level lies 0.33 eV above the conduction-band bottom, and the electron gains up to 0.08 eV by exchange with itself.", "A shallow level's depth isn't the hybrid's own, since the model takes the mass and permittivity that the study in r²SCAN used."], "on DD-RSH-CAM": ["Our DFT code then relaxed the perfect cell and two of the defect's structures in DD-RSH-CAM, on the same lattice but without dispersion forces. The perfect cell's atoms hardly moved. The valence-band top is the perfect cell's highest level, moved by DD-RSH-CAM's step from its k-point to the true top, and the gap of 1.8 eV is DD-RSH-CAM's by our DFT code. DD-RSH-CAM's share of exact exchange falls from 100% at short range to 10% at long range, which is the inverse of the crystal's electronic permittivity, and is half way between at 0.4 Å.", "At each structure's end our DFT code searched for a lower electronic state, with the net spin free. The atoms were held in that search, so it can miss a state that is lower only once they have moved. For the states that count it found none more than 0.03 eV lower.", "With r²SCAN+rVV10, VASP also relaxed the states that are stable or nearly so in a larger supercell, of 128 atoms whose images lie 17.4 Å apart, and corrected them likewise. That changed their energies by −0.06 eV at +1 and −0.11 eV at 0. In that cell they and the perfect crystal were last relaxed with four k-points in place of one, which by itself changed their energies by up to 0.01 eV, except that a state with a trapped or a widely spread carrier kept one, and takes that change from a state without it. DD-RSH-CAM wasn't run in that cell, and its energies at those charges are given the same changes. Any other charge takes the change of the nearest one that was repeated.", "As the Fermi level rises through the gap, the defect's charge goes from +1 to 0. (+1/0) is shallow: no deeper state of its electron was found, and a hydrogen-like model with a calculated band mass of 0.33 free-electron masses binds it by roughly 0.034 eV. No negative state was found to be stable in the gap.", "Counting from the valence-band top, the study from r²SCAN+rVV10's energies, in HSE06's gap of 1.8 eV, has (+1/0) shallow, about 0.034 eV from the conduction-band bottom by a hydrogen-like model.", "At a charge of +1, it has 4 Al at 2.86 Å and 6 Sb at 3.15 Å.", "In DD-RSH-CAM some of the charge is in a band at a charge of 0, so that state is left out.", "The defect's own relaxation in DD-RSH-CAM gained 0.00 eV at +1.", "These further numbers aren't settled. A state at a charge of 0 isn't counted, since some of the charge is in a band. If it is counted, then by DD-RSH-CAM's own states, at +1 and 0, (+1/0) lies 0.09 eV below the conduction-band bottom. The energy of so spread an electron depends on the cell. At its one k-point, the perfect crystal's lowest empty level lies 0.33 eV above the conduction-band bottom, and the electron gains up to 0.16 eV by exchange with itself.", "A shallow level's depth isn't the hybrid's own, since the model takes the mass and permittivity that the study in r²SCAN used."]}, "run_times": ["HSE06 single point, with a search for lower states, in our DFT code (54 atoms): 125 s on 8 vCPUs (AMD EPYC).", "HSE06 relaxation, with a search for lower states, in our DFT code, 3 runs (54 to 55 atoms): 87 to 432 s each on 8 vCPUs (AMD EPYC, Intel Xeon).", "HSE06 band edges of the host in our DFT code (2 atoms): 5 s on 16 vCPUs (AMD EPYC).", "DD-RSH-CAM single point, with a search for lower states, in our DFT code (54 atoms): 146 s on 8 vCPUs (AMD EPYC).", "DD-RSH-CAM relaxation, with a search for lower states, in our DFT code, 3 runs (54 to 55 atoms): 109 to 365 s each on 8 vCPUs (AMD EPYC, Intel Xeon).", "DD-RSH-CAM band edges of the host in our DFT code (2 atoms): 6 s on 16 vCPUs (AMD EPYC).", "HSE06 single point of a reference in our DFT code (1 atoms): 9 s on 8 vCPUs (AMD EPYC).", "r²SCAN+rVV10 single point, with a search for lower states, in our DFT code, 2 runs (54 to 55 atoms): 46 to 56 s each on 8 vCPUs (AMD EPYC, Intel Xeon).", "r²SCAN+rVV10 single point of a reference in our DFT code (1 atoms): 4 s on 8 vCPUs (AMD EPYC)."]}